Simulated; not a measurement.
{"fragment": "Zn(C2H5)F", "formula": "ZnC2H5F", "face": "Rh(111)", "about": "Part of a network of reactions for the thermal atomic layer deposition of Rh on itself. The slab was cut from the crystal at rev-vdW-DF2's lattice (a = 3.811 Å), and is 6.6 Å thick, with its lowest 50% of atoms held. In rev-vdW-DF2's tests of this slab with Cl, CO and an adatom, a finer k-mesh than the energies' moved an energy of adsorption by up to 0.01 eV (0.6%), a wider cell (where the site was the same) by 0.04 eV (2.1%), and more held layers by 0.06 eV (3.0%), where the percentages are of those energies' mean size. The clean slab has no moment in rev-vdW-DF2, but r²SCAN+rVV10 has a magnetic state that is 3 meV an atom lower, which isn't used.", "method": "Plane-wave PAW DFT. rev-vdW-DF2 made the structures and vibrations, from starts that learned potentials proposed, and r²SCAN+rVV10, optB88-vdW and RPBE are single points on those structures. optB88-vdW is close kin to rev-vdW-DF2, so their agreement shows little, and RPBE has no dispersion, so it binds large fragments too weakly. A star marks what is adsorbed. Each fragment is alone in its cell on a clean face, where a film that grows is crowded and rough. Energies are electronic, with no zero-point energy unless they say so. The slab is Rh64, with its lowest 32 atoms held, in a cell of 1.01 nm² by 25 Å, with a dipole correction. Its k-mesh is 2×2 shifted for structures and 3×3 shifted for energies, which are extrapolated from a Gaussian smearing of 0.2 eV. Each energy had a search for lower electronic states. rev-vdW-DF2's also tested for a magnet, and the other methods have spin only where it found one. Free molecules and solids were relaxed in rev-vdW-DF2 too, in cells and meshes of their own, and each method has one cutoff for them and the slab. Atoms count as bonded within 1.22 times the sum of their covalent radii plus 0.1 Å, and hollows of different stacking aren't told apart. Wavenumbers are with the slab held still, so by the reduced mass the stretch of a bond to one of its atoms is too low, by up to about half where that atom is much the lighter.", "search": "The learned potential PET-MAD relaxed 112 starts, which were made by docking it at random sites. It then tried 64 changes to the lowest. Another learned potential relaxed 144 more starts. DFT relaxed 5 of the proposed structures.", "known_errors": ["Against 9 binding energies of H, O and small molecules on Ru, Rh and Ir, derived from measurements, the mean absolute error was 0.33 eV (29% of the mean size) in rev-vdW-DF2, 0.49 (43%) in r²SCAN+rVV10, 0.33 (29%) in optB88-vdW and 0.29 (25%) in RPBE. In rev-vdW-DF2, all of them were too strong. RPBE's error is mostly that of NH₃ and two alkanes, which it binds too weakly or not at all. In rev-vdW-DF2, 7 differences between them of over 0.2 eV (0.61 on average) were 25% off, and 100% had the right sign. So rev-vdW-DF2 missed our pass mark (0.2 eV and 25%, with differences under 50% off and 85% right in sign). Trends between faces are barely tested. No measured case had a halogen, a precursor or a large ligand, or was on Mo or a compound.", "In all 26 whole reactions that were checked against tabulated enthalpies (of metal halides, carbonyls and RuO₄), all four methods put the way from the gaseous precursor to the film too far uphill, by a mean 1.6 to 1.9 eV a molecule (47% to 57% of the mean size). Their spread doesn't show this error, and how it's shared among the steps is unknown.", "A random 75 early fragments were searched again, about three times as hard and from another seed. In rev-vdW-DF2 that found a state over 0.1 eV lower (3% of a mean formation energy) in 6 of them, by at most 0.8 eV. The larger ones among them had had about 50 to 65 starts on PET-MAD, where later ones have 112."], "first_starts_that_became_something_else_on_PET-MAD": {"ZnF* + C2H5*": 22}, "adsorption_energy_eV": {"reaction": "Zn(C2H5)F(g) → Zn(C2H5)F*", "rev-vdW-DF2": -1.29, "r²SCAN+rVV10": -1.72, "optB88-vdW": -1.37, "RPBE": -0.32, "range": "1.40 eV, 119% of their mean size (0.43 eV without RPBE)", "signs": "agree"}, "formation_energy_eV": {"reaction": "Zn(solid) + 2 CH4(g) + HF(g) → Zn(C2H5)F* + 2 H2(g)", "rev-vdW-DF2": 0.47, "r²SCAN+rVV10": 0.38, "optB88-vdW": 0.31, "RPBE": 1.34, "range": "1.03 eV, 165% of their mean size (0.16 eV without RPBE)", "signs": "agree"}, "desorption": {"about": "Whole, by detailed balance with an ideal gas, assuming that every collision sticks with no barrier, on 15 sites a nm². It may react sooner. The adsorbate's atoms vibrate harmonically on a rigid slab, with imaginary modes and those under 50 cm⁻¹ raised to that, which understates the entropy of what is loosely bound.", "°C": [200, 300, 400], "rev-vdW-DF2_zero_point_change_on_adsorbing_eV": -0.03, "free_energy_of_adsorption_at_10_Pa_eV": {"rev-vdW-DF2": [-0.11, 0.13, 0.37], "r²SCAN+rVV10": [-0.54, -0.3, -0.06], "optB88-vdW": [-0.19, 0.05, 0.28], "RPBE": [0.86, 1.1, 1.34]}, "log10_rate_constant_per_s": {"rev-vdW-DF2": [2.7, 5.0, 6.5], "r²SCAN+rVV10": [-1.9, 1.2, 3.3], "optB88-vdW": [1.8, 4.3, 5.9], "RPBE": [13.1, 13.5, 13.8], "range": [15.0, 12.3, 10.5], "range_without_RPBE": [4.6, 3.8, 3.2]}}, "in_rev-vdW-DF2": {"bonded": "Zn to 3 Rh; F to 1 Rh", "bonds_to_the_slab_Å": {"Zn1–Rh(s)": [2.67, 2.69, 2.86], "F9–Rh(s)": [2.13]}, "own_bonds_Å": {"Zn1–C2": 1.98, "C2–H3": 1.1, "C2–H4": 1.1, "C2–C5": 1.52, "C5–H6": 1.1, "C5–H7": 1.1, "C5–H8": 1.11, "Zn1–F9": 1.96}, "bader_charge_e": -0.12, "bader_charges_e": {"Zn1": 0.76, "C2": -0.23, "H3": 0.01, "H4": 0.01, "C5": 0.03, "H6": -0.0, "H7": 0.01, "H8": -0.03, "F9": -0.67}, "work_function_eV": {"clean": 5.43, "with_it": 5.2}, "d_band_centre_of_the_bonded_atoms_when_clean_eV": -1.77, "largest_move_of_a_slab_atom_Å": 0.07, "wavenumbers_cm-1": "36 42 56 60 78 94 112 220 231 285 360 483 604 881 916 998 1086 1198 1336 1395 1401 1425 2765 2925 2949 2981 3004", "structure_Å": "Zn1 0.00 0.00 2.25; C2 1.23 0.54 3.70; H3 0.58 0.84 4.54; H4 1.75 -0.39 3.98; C5 2.20 1.64 3.30; H6 1.68 2.59 3.09; H7 2.95 1.84 4.09; H8 2.78 1.37 2.39; F9 -1.73 -0.93 2.19; Rh(s) -1.62 -0.91 0.07; Rh(s) 1.13 -0.92 0.00; Rh(s) -0.25 1.46 0.00"}, "doubts": ["Some of these results are doubtful; see the notes after them."], "notes_on_the_results": {"doubts": ["In DFT 1 of its 5 starts didn't stay whole, and the lowest of those became ZnF* + C2H5*, so this minimum may be a high and short-lived one, whose energy is no guide to how strongly the face binds it."]}, "run_times": ["a search for a fragment's poses with the learned potential PET-MAD (73 atoms): 488 s on 16 vCPUs (AMD EPYC).", "relaxations with a learned potential, and not DFT (73 atoms): 19 s on one shared H100.", "rev-vdW-DF2 relaxation of a slab, 6 runs (64 to 73 atoms): 27 to 211 s each on 16 vCPUs (AMD EPYC).", "rev-vdW-DF2 single point on a slab, with a search for lower electronic states, 3 runs (64 to 73 atoms): 18 to 381 s each on 16 vCPUs (AMD EPYC).", "r²SCAN+rVV10 single point on a slab, with a search for lower electronic states, 2 runs (64 to 73 atoms): 101 to 249 s each on 16 vCPUs (AMD EPYC).", "optB88-vdW single point on a slab, with a search for lower electronic states, 2 runs (64 to 73 atoms): 40 to 67 s each on 16 vCPUs (AMD EPYC).", "RPBE single point on a slab, with a search for lower electronic states, 2 runs (64 to 73 atoms): 29 to 52 s each on 16 vCPUs (AMD EPYC).", "rev-vdW-DF2 force constants of an adsorbate by finite differences in the DFT code, 2 runs (73 atoms): 362 to 993 s each on 16 vCPUs (AMD EPYC, Intel Xeon)."]}